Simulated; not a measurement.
{"material": "perovskite CaTiO₃ with 1 Ta for Ti and 1 N for O in 8 formula units, in the lowest arrangement found, stress-free", "wanted": "its permittivity, soft modes and gap, as a capacitor's dielectric", "series": ["perovskite ATiO₃ with 1 Ta for Ti and 1 N for O in 8 formula units, in the lowest arrangement found, stress-free: A changes", "perovskite CaTiO₃ with 1 M for Ti and 1 N for O in 8 formula units, in the lowest arrangement found, stress-free: M changes"], "method": "Plane-wave PAW DFT in VASP 6.6.1 (a patched build, r10), at 0 K and without spin, in a neutral periodic cell, Ca₈Ti₇TaO₂₃N. It has a cutoff of 600 eV, mostly the GW potentials, a correction for Pulay stress, and 8 k-points, moved a quarter of a step off Γ. The learned potential PET-MAD relaxed all 3 distinct arrangements of the added and missing atoms. It then searched for distortions from 40 shaken starts, and PBEsol relaxed its lowest 3 minima and went on from the lowest. Each functional relaxed the atoms and the lattice itself, and went on downhill wherever a vibration at Γ was unstable, alone or with a strain, whose stiffness was taken from the learned potential. So only distortions with this cell's period were tried. PBEsol then relaxed the cell again from the forms into which a field of 1 MV/cm, in any functional, had switched it while storing under a quarter of its work. None ended in another form of this phase that was clearly lower. Force constants are by central differences: along all 117 directions in PBEsol, and along the soft and polar ones (20 in r²SCAN+rVV10 and 26 in the LDA) in the others, with PBEsol's between the rest. Optical permittivities and Born charges are by perturbation theory, which VASP doesn't have for meta-GGAs. So each permittivity that is labelled r²SCAN+rVV10 has that functional's structure and forces, but PBEsol's optical part and Born charges on that structure. For fields of 1 MV/cm, the atoms are relaxed at fixed strain under the field's forces on their zero-field Born charges, with the symmetry that the field leaves. Gaps are on a finer mesh through Γ. A hybrid's is for the r²SCAN+rVV10 structure, as PBEsol's gap there plus the hybrid's change from it on a coarse mesh. The dielectric-dependent hybrid is PBE0 with its share of exact exchange set to 1 over PBEsol's mean optical permittivity there.", "definitions": "Permittivities are relative and at fixed strain, for one domain with classical ions at 0 K, and have no part from moving walls, hopping defects or carriers. a, b and c are the conventional axes of the ideal perovskite structure, as this cell deforms them. Where it shears them, values along a, b and c are along the three perpendicular directions that lie nearest to them. A mean is a third of the trace. A numerical range is for every force constant being 0.1 eV/Å² stiffer or softer, and a permittivity is given as over a value where a direction that carries a dipole is too flat to resolve. The permittivity between two fields is the change in electric displacement over the change in field, each applied to the relaxed cell. An axis's soft mode is the lowest transverse vibration that gives at least a tenth of the ions' permittivity along it, or else the one that gives most. Where several give about a tenth, a slight change in the forces can change which that is. A negative frequency is an imaginary one. A polar distortion is one that allows a polarisation which the ions on their ideal sites wouldn't, and may be only a dopant's off-centring. Shifts are from the nearest ideal sites, less the anions' mean shift. Their polarisation has no part from the electrons, and includes that of the atoms that move around a dopant or vacancy, which isn't ferroelectricity. Space groups hold within 0.012 Å, and coordinations are Hoppe's effective ones. A cell's framework is the bonds of the cations on Ti's sites, up to 1.3 times each one's mean length. The cell counts as its phase while it keeps most of the ideal framework's bonds, gains few others, and keeps roughly its shape, so it may be tilted, distorted, or rebuilt around a dopant.", "known_errors": ["Against measurements, where the first method is judged by marks that were set beforehand. In these checks alone, a cell with any polar distortion counts as having a 1/ε of 0, since none of the measured crystals is ferroelectric.", "1/ε of titanates and KTaO₃ at room temperature, in r²SCAN+rVV10, PBEsol and the LDA: 5 values are off by a mean 46%, 61% and 32%, or with signs −43%, −61% and −12% (mark 20%). That misses. Scored again afterwards, with each polar cell's own permittivity: 5 values are off by a mean 36%, 42% and 32%, or with signs −33%, −41% and −12%.", "1/ε of rutile, titanates and BaZrO₃ under 50 K, in r²SCAN+rVV10, PBEsol and the LDA: 6 values are off by a mean 32%, 49% and 31%, or with signs −27%, −49% and −2.7% (mark 20%). That misses.", "1/ε between undoped oxides or their axes, in r²SCAN+rVV10, PBEsol and the LDA: 20 changes are off by 23%, 24% and 26% of their mean size (mark 50%); the sign is right in 20, 20 and 20 of 20 (mark 80%). That passes. Scored again afterwards, with each polar cell's own permittivity: 20 changes are off by 24%, 26% and 26% of their mean size; the sign is right in 20, 19 and 20 of 20.", "1/ε with doping or alloying, in rutile, perovskites and MgO, where Al in rutile has only a sign, in r²SCAN+rVV10, PBEsol and the LDA: 7 changes are off by 132%, 122% and 136% of their mean size (mark 50%); the sign is right in 8, 5 and 7 of 10 (mark 80%). That misses. Scored again afterwards, with each polar cell's own permittivity: 7 changes are off by 62%, 72% and 63% of their mean size; the sign is right in 8, 6 and 7 of 10.", "Whether a crystal, alloy or strained film is ferroelectric when cold, in r²SCAN+rVV10, PBEsol and the LDA: it's right in 17, 15 and 17 of 19 (mark 80%). That passes.", "SrTiO₃'s permittivity between ±1 MV/cm at room temperature, from a fit that is probably extrapolated, and which of two directions in rutile a field lowers more, in r²SCAN+rVV10, PBEsol and the LDA: 1 value is off by 39%, 54% and 17%, or with signs 39%, 54% and 17% (mark 30%); the sign is right in 1, 1 and 1 of 1 (mark 100%). That misses.", "Undoped oxides' soft modes at room temperature, in r²SCAN+rVV10, PBEsol and the LDA: 11 values are off by a mean 17%, 27% and 15%, or with signs −14%, −27% and −9% (mark 15%). That misses.", "Undoped oxides' lattice constants at room temperature, in r²SCAN+rVV10, PBEsol and the LDA: 12 values are off by a mean 0.2%, 0.3% and 1.2%, or with signs −0.2%, −0.3% and −1.2% (mark 0.5%). That passes.", "Undoped oxides' optical permittivity, which for the first method is PBEsol's on its structure, in r²SCAN+rVV10, PBEsol and the LDA: 7 values are off by a mean 15%, 16% and 15%, or with signs 15%, 16% and 15% (mark 10%). That misses.", "Undoped oxides' gaps, mostly optical ones, in HSE06, the dielectric-dependent hybrid, r²SCAN+rVV10, PBEsol and the LDA: 18 values are off by a mean 8%, 6%, 29%, 42% and 40%, or with signs −2.6%, 3.0%, −29%, −42% and −40% (mark 10%); 11 changes are off by 38%, 20%, 38%, 48% and 43% of their mean size (mark 50%); the sign is right in 10, 11, 10, 9 and 10 of 11 (mark 80%). That passes.", "Undoped CaTiO₃'s permittivity in r²SCAN+rVV10 is about 290 to 590 along its axes, against a measured 170 at room temperature (quoted by Železný and others).", "A ferroelectric cell's permittivity is that of one frozen domain. So a dopant or strain that makes it more polar can lower it here, and yet raise it at room temperature, by bringing the Curie point nearer. No such permittivity has a check against measurements.", "A finer k-mesh moved a soft mode's force constant by up to 0.1 eV/Å² in rutile, anatase and SrTiO₃, which is about 3% of a permittivity of 100, and 30% of one of 1,000. Equivalent axes can differ by as much. Four cases were repeated whole on finer meshes, which moved their gaps by under 1%.", "In the first 63 repeats in Quantum ESPRESSO, with other potentials, PBEsol's 1/ε differed by a median 3%. Soft crystals differed more: KTaO₃'s permittivity was about 330 here and 2,500 there, and BaO's 109 and 75.", "A doped cell is one arrangement, and not an average over them. So the arrangement, and the cell's shape, can decide the sign of a change, and of a trend with the share.", "The learned potential slightly favours polar forms. Of the first 135 cells that were searched again from another seed, two ended lower, by 1 and 4 meV per formula unit. "], "doubts": ["Some of these results are doubtful; see the notes after them."], "static_permittivity_along_a_b_c": {"r²SCAN+rVV10": [249, 211, 165], "PBEsol": [310, 149, 204], "LDA": [233, 530, 157]}, "mean_static_permittivity": {"r²SCAN+rVV10": 208, "PBEsol": 221}, "principal_static_permittivities": {"r²SCAN+rVV10": [134, 227, 265], "PBEsol": [121, 209, 333], "LDA": [141, 228, 550]}, "optical_permittivity_along_a_b_c": {"PBEsol on the r²SCAN+rVV10 structure": [6.21, 6.6, 6.16], "PBEsol": [6.19, 6.54, 6.14], "LDA": [6.28, 6.76, 6.24]}, "along a (the most polarisable axis in PBEsol)": {"static_permittivity's_numerical_range": {"r²SCAN+rVV10": [222, 286], "PBEsol": [266, 376], "LDA": [205, 275]}, "permittivity_between_fields_of_±1_MV_per_cm": {"r²SCAN+rVV10": 158, "PBEsol": 169, "LDA": 137}, "polarisation_gained_in_each_field_uC_per_cm2": {"r²SCAN+rVV10": [11.34, 16.54], "PBEsol": [12.31, 17.47], "LDA": [10.79, 13.31]}, "energy_stored_in_each_field_J_per_cm3": {"r²SCAN+rVV10": [4.78, 4.67], "PBEsol": [5.01, 4.05], "LDA": [4.56, 4.8]}}, "soft_mode_along_a_b_c_per_cm": {"r²SCAN+rVV10": [64, 80, 64], "PBEsol": [55, 83, 55], "LDA": [48, 48, 48]}, "its_share_of_the_ions'_permittivity": {"r²SCAN+rVV10": [0.47, 0.46, 0.17], "PBEsol": [0.48, 0.25, 0.27], "LDA": [0.2, 0.66, 0.13]}, "the_cell's_lowest_and_highest_optical_vibration_per_cm": {"PBEsol": [55, 905]}, "gap_eV": {"r²SCAN+rVV10": 2.3, "PBEsol": 1.96, "LDA": 1.8, "HSE06": 3.32, "dielectric-dependent hybrid": 3.3}, "dielectric-dependent_hybrid's_share_of_exact_exchange": 0.158, "space_group": {"r²SCAN+rVV10": "P1, with a polar distortion", "PBEsol": "P1, with a polar distortion", "LDA": "P1, with a polar distortion"}, "a_b_c_A": {"r²SCAN+rVV10": [3.823, 3.846, 3.814], "PBEsol": [3.817, 3.845, 3.807], "LDA": [3.783, 3.802, 3.77]}, "angles_deg": {"r²SCAN+rVV10": [89.9, 90.0, 91.0], "PBEsol": [89.9, 90.0, 91.1], "LDA": [89.9, 90.0, 91.3]}, "volume_per_formula_unit_A3": {"r²SCAN+rVV10": 56.05, "PBEsol": 55.87, "LDA": 54.21}, "mean_polar_shift_of_Ti_along_a_b_c_A": {"r²SCAN+rVV10": [0.018, -0.049, 0.027], "PBEsol": [0.018, -0.061, 0.03], "LDA": [0.01, -0.01, 0.018]}, "polarisation_of_the_ions'_shifts_by_formal_charges_uC_per_cm2": {"r²SCAN+rVV10": 6.4, "PBEsol": 8.0}, "mean_angle_at_the_anions_that_join_octahedra_deg": {"r²SCAN+rVV10": 153.7, "PBEsol": 153.2, "LDA": 152.5}, "what_explains_them_in_r²SCAN+rVV10": {"by_element": {"Ca": {"mean_bond_A": 2.466, "shortest_bond_A": 2.318, "coordination": 7.6, "largest_shift_A": 0.29, "mean_PBEsol_born_charge_along_a_b_c_e": [2.46, 2.43, 2.43]}, "Ti": {"mean_bond_A": 1.957, "shortest_bond_A": 1.896, "coordination": 5.9, "largest_shift_A": 0.08, "mean_PBEsol_born_charge_along_a_b_c_e": [6.8, 6.95, 6.82]}, "Ta": {"mean_bond_A": 1.989, "shortest_bond_A": 1.93, "coordination": 5.9, "largest_shift_A": 0.06, "mean_PBEsol_born_charge_along_a_b_c_e": [7.37, 8.85, 7.28]}, "O": {"largest_shift_A": 0.52, "mean_PBEsol_born_charge_along_a_b_c_e": [-3.15, -3.04, -3.14]}, "N": {"largest_shift_A": 0.45, "mean_PBEsol_born_charge_along_a_b_c_e": [-7.12, -2.16]}}, "framework's_bonds": {"ideal": 48, "lost": 0, "new": 0}, "valence_edge": {"over_the_mean_potential_at_the_oxygen_cores_eV": 122.47, "elements'_shares": {"O": 0.48, "N": 0.38, "Ta": 0.06, "Ti": 0.05}}, "conduction_edge": {"over_the_mean_potential_at_the_oxygen_cores_eV": 124.77, "elements'_shares": {"Ti": 0.93, "O": 0.05}}}, "changes": {"from": "perovskite CaTiO₃, stress-free", "1000 over the mean static permittivity": {"r²SCAN+rVV10": 2.8, "PBEsol": 4.3, "LDA": -2.0, "methods_agree_on_the_sign": "no", "note": "In PBEsol this change is only an estimate, since a direction in the cell that it's compared with is too flat to resolve. With a force constant of 0.02 eV/Å² there, 1000 over that cell's permittivity is 0.2, but it could be from 0 to 0.9."}, "the permittivity between fields of ±1 MV/cm along the most polarisable axis": {"r²SCAN+rVV10": -33.0, "PBEsol": -39.0, "LDA": -12.0, "methods_agree_on_the_sign": "yes"}, "the gap, in eV": {"r²SCAN+rVV10": -0.54, "PBEsol": -0.47, "LDA": -0.62, "HSE06": -0.65, "dielectric-dependent hybrid": -0.56, "methods_agree_on_the_sign": "yes"}}, "second_code": {"method": "PBEsol in Quantum ESPRESSO 7.5, with PseudoDojo's norm-conserving potentials at 100 Ry, on VASP's PBEsol structure and k-points. It has its own optical permittivity, Born charges and forces, with the ions free only along VASP's responses to fields. A negative inverse means that this structure is unstable there.", "1000_over_each_principal_static_permittivity": {"VASP": [3.0, 4.8, 8.3], "Quantum ESPRESSO": [3.6, 5.4, 8.7]}, "mean_optical_permittivity": {"VASP": 6.29, "Quantum ESPRESSO": 6.21}, "its_pressure_less_VASP's_GPa": -0.5}, "r²SCAN+rVV10_structure": {"cell_A": [[7.645, -0.066, 0.001], [-0.066, 7.691, 0.004], [0.001, 0.004, 7.628]], "fractional_positions": {"Ca": "0.0216 0.9886 0.0061; 0.9770 0.0207 0.5009; 0.0139 0.4672 0.9997; 0.9825 0.5188 0.4999; 0.5238 0.9764 0.0057; 0.4850 0.0291 0.4995; 0.5292 0.4789 0.0029; 0.4725 0.5099 0.4990", "Ti": "0.2503 0.2452 0.2503; 0.2537 0.2448 0.7557; 0.2521 0.7439 0.2482; 0.7495 0.2480 0.2530; 0.7492 0.2437 0.7513; 0.7537 0.7467 0.2543; 0.7524 0.7439 0.7534", "Ta": "0.2521 0.7581 0.7513", "O": "0.2781 0.3057 0.0010; 0.9995 0.2138 0.2104; 0.2872 0.0024 0.2059; 0.2228 0.2069 0.4957; 0.9971 0.2116 0.7902; 0.1894 0.7180 0.0015; 0.9985 0.7919 0.2946; 0.2107 0.5037 0.2907; 0.3054 0.7802 0.4956; 0.9962 0.7892 0.6998; 0.2068 0.5005 0.7035; 0.7056 0.2232 0.0002; 0.5013 0.2905 0.2873; 0.7104 0.0015 0.2870; 0.7964 0.2771 0.4990; 0.5032 0.2948 0.7104; 0.7076 0.0003 0.7113; 0.7816 0.7972 0.9981; 0.4972 0.7129 0.2025; 0.7893 0.5021 0.2110; 0.7142 0.7027 0.4986; 0.5008 0.7034 0.7960; 0.7919 0.5027 0.7882", "N": "0.2904 0.0037 0.7901"}}, "notes_on_the_results": {"doubts": ["The functionals differ more than twofold on the polarisation of its ions' shifts, so their static permittivities are for different states.", "In r²SCAN+rVV10 and PBEsol a field of 1 MV/cm seems to switch the cell to another polarisation or form, so the permittivity between the fields includes that jump, and may not be reversible.", "In r²SCAN+rVV10, PBEsol and the LDA the cell is polar, so its permittivity may be a frozen ferroelectric's, and far from that at room temperature."]}, "run_times": ["a search with the learned potential PET-MAD (40 atoms): 247 s on 16 vCPUs (Intel Xeon).", "PBEsol permittivity and Born charges by perturbation theory in Quantum ESPRESSO (40 atoms): 3,237 s on 32 vCPUs (AMD EPYC).", "PBEsol forces on displaced atoms in Quantum ESPRESSO, 3 runs (40 atoms): 538 to 582 s each on 32 vCPUs (AMD EPYC, Intel Xeon)."]}